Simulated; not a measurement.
{"formula": "Ba6AuAs2P", "space_group": "P2_1/c", "property": "Bader charges", "method": {"name": "r²SCAN+rVV10, with Bader's analysis of the density", "program": "our DFT code", "known_error": "In our tests on over 100 crystals, our DFT code's and VASP's mean charges of an element differed by 0.01 e in the median, and by about 0.3 e at most, in perchlorates, where our DFT code's match a calculation with all the electrons."}, "notes": ["Sites are numbered by element in the order of the structure's list, and are given only where an element's atoms differ by 0.05 e or more.", "A Bader charge is not an oxidation state: in a salt it's usually smaller, and in an alloy it also counts how the atoms share the space.", "Our own script averages the atoms' charges, and gives any maximum of the density on a bond between two like atoms of a non-metal or metalloid to those atoms.", "The values leave out spin–orbit coupling.", "The remaining notes are on the crystal's structure and ground state.", "The ground state's two gaps alone don't show whether spin–orbit coupling has inverted the bands."], "caution": "The crystal's structure or ground state is in some doubt; see the notes after the results.", "structure": {"cell": {"a": 8.12, "b": 8.474, "c": 13.417, "beta": 120.26}, "sites": [["Ba", "4e", 0.1231, 0.1837, 0.436], ["Ba", "4e", 0.223, 0.6971, 0.4038], ["Ba", "4e", 0.4386, 0.0938, 0.2601], ["Au", "2a", 0, 0, 0], ["As", "4e", 0.1797, 0.0904, 0.7226], ["P", "2d", 0.5, 0, 0.5]], "relaxed_in": "r²SCAN+rVV10", "starting_structure": "a calculated one from the Alexandria database"}, "values": {"mean_charges_e": {"Ba": 1.22, "Au": -1.64, "As": -1.9, "P": -1.9}, "charges_of_unlike_sites_e": {"Ba1": 1.25, "Ba2": 1.22, "Ba3": 1.2}, "mean_basin_volumes_Å3": {"Ba": 33.7, "Au": 52.3, "As": 50.5, "P": 43.4}}, "ground_state": {"method": "r²SCAN+rVV10", "program": "our DFT code", "energy_above_hull_meV_per_atom": 91, "magnetic_order": "none"}, "notes_on_the_results": {"notes": ["The remaining notes are on the crystal's structure and ground state.", "In r²SCAN+rVV10, a gap as narrow as this crystal's is often half the real one, or less."]}, "run_times": {"this_property": ["Our DFT code, r²SCAN+rVV10 single point with Bader charges (20 atoms, 60 k-points): 18 s on 16 vCPUs (AMD EPYC)."]}}